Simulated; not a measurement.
{"formula": "Ba3PdCu", "space_group": "P2_1/m", "property": "electric field gradients and quadrupole couplings", "method": {"name": "r²SCAN", "program": "our DFT code", "known_error": "In our tests on 74 crystals, 83 quadrupole couplings of various elements lay typically 10% from the measured ones, and within 25% four times in five, though small ones can be far off."}, "notes": ["The gradients are for atoms at rest. Vzz is the tensor's principal value of largest size. A coupling is the size of eQVzz/h, for the isotope's tabulated quadrupole moment Q (Stone, IAEA, INDC(NDS)-0833, 2021). A site's number counts its element's sites in the structure's order.", "The gradient at Pd is what is left of large parts that cancel. In our repeats of gradients over 0.3 × 10²¹ V/m² that passed our other checks, our DFT code's and VASP's sizes differed by over a quarter at 3 of 36 sites of Pd and 12 of 55 of Pt."], "caution": "Some of these results are doubtful; see the notes after them.", "structure": {"cell": {"a": 8.709, "b": 4.485, "c": 9.741, "beta": 106.67}, "sites": [["Ba", "2e", 0.1162, 0.25, 0.2531], ["Ba", "2e", 0.3041, 0.25, 0.9438], ["Ba", "2e", 0.6385, 0.25, 0.3916], ["Pd", "2e", 0.6051, 0.25, 0.7942], ["Cu", "2e", 0.0348, 0.25, 0.5544]], "relaxed_in": "r²SCAN", "starting_structure": "a calculated one from the Alexandria database"}, "values": {"sites": {"Ba1": {"Vzz_1e21_V_per_m2": 8.5, "asymmetry": 0.12, "isotope": "137Ba", "quadrupole_coupling_size_MHz": 48.5, "highest_NQR_line_MHz": 24.3}, "Ba2": {"Vzz_1e21_V_per_m2": 3.52, "asymmetry": 0.47, "isotope": "137Ba", "quadrupole_coupling_size_MHz": 20.1, "highest_NQR_line_MHz": 10.4}, "Ba3": {"Vzz_1e21_V_per_m2": 8.78, "asymmetry": 0.65, "isotope": "137Ba", "quadrupole_coupling_size_MHz": 50.1, "highest_NQR_line_MHz": 26.8}, "Pd": {"Vzz_1e21_V_per_m2": -4.75, "asymmetry": 0.61, "isotope": "105Pd", "quadrupole_coupling_size_MHz": 75.8, "highest_NQR_line_MHz": 21.4}, "Cu": {"Vzz_1e21_V_per_m2": 4.37, "asymmetry": 0.86, "Vzz_axis": "at 86° to its shortest bond (to Cu)", "isotope": "63Cu", "quadrupole_coupling_size_MHz": 23.3, "highest_NQR_line_MHz": 13.0}}}, "ground_state": {"method": "r²SCAN", "program": "our DFT code", "energy_above_hull_meV_per_atom": 61, "magnetic_order": "none"}, "notes_on_the_results": {"notes": ["By Löwdin's projections, Cu's d orbitals hold 9.79 electrons, and dxy + dx²−y² − (dxz + dyz)/2 − dz² is 0.00, with z along the axis of Vzz. These counts move charge from anions to cations, so they compare only between sites with like neighbours, and to about 0.03 electron. A positive imbalance makes Vzz more positive, but uneven p orbitals, which aren't counted, often outweigh it.", "At Ba1, Ba2, Ba3 and Pd, a coarser mesh of k-points may change the gradient by up to a quarter, or by 0.04 × 10²¹ V/m² where it is small.", "Where the asymmetry is near 1, Vzz's sign and axis say little."]}, "run_times": {"this_property": ["Our DFT code, r²SCAN single point with electric field gradients, 2 runs (10 atoms): 27 s (540 k-points) and 50 s (1,080 k-points) on 16 vCPUs (AMD EPYC).", "Our DFT code, r²SCAN single point (10 atoms, 240 k-points): 20 s on 16 vCPUs (AMD EPYC).", "Together these used 26 vCPU-minutes."]}}